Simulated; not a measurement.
{"series": "Crystals in I4/mmm with 1 Sc, 2 Si and 2 X in the primitive cell: Hall coefficients", "what_changes": "the element X, and at times its site or the structure's type", "about": "These values are gathered from the members' own records, and the series may have further members that aren't given here. A pair of members is compared in the methods that have both. The methods disagree on it if two put it in opposite orders, each by more than any stated margin, and it's otherwise too close to tell if one is within that margin. Signs are counted likewise. A percentage is null where the mean size is within the margin. Agreement between methods doesn't show that they're right.", "quantities": [{"quantity": "the mean weak-field Hall coefficient at 295 K, for equal mean free paths, in 1e-10 m³/C", "methods_and_checks": ["Plane-wave PAW DFT, on perfect crystals at zero pressure, some of which may really be disordered, or stable only at another pressure or temperature. The main method is r²SCAN. Every method takes the main one's 0 K lattice. The transport is semiclassical, and the scattering isn't calculated: all states are assumed to have equal paths. The mean is a third of the Hall tensor's trace, and is negative for electrons. Our Hall coefficients missed their lab check, which was fixed beforehand for equal paths. In 15 nonmagnetic compounds at room temperature, two of them silicides and none an aluminide, the main method's differed from the measured ones by a median 59%, with one sign wrong, and 5 of 14 elements' signs were wrong too. For equal times the compounds' differed by 57%, with no sign wrong. With the phonons' own scattering they differed by 39%, with no sign wrong, in the 14 that gave a value. Most of the measurements are of films or were read off figures, and three doubtful ones were left out. Other studies of three of our worst misses, which we looked for only afterwards, differ from those used by up to tenfold and lie nearer to ours, so these figures may overstate our errors up to twofold."], "members": [{"member": "ScCo2Si2 (I4/mmm)", "note": "In HSE06 the program warned of a possible lower state, with a gap or unpaired spins, though true metals can get that warning too. None was searched for. For a field along at least one axis, the Hall coefficient's sign depends on the scattering.", "r²SCAN": 2.37, "PBEsol": 1.96, "LAK": 2.31, "HSE06": 2.36}, {"member": "ScNi2Si2 (I4/mmm)", "r²SCAN": 0.64, "PBEsol": 0.624, "LAK": 0.593, "HSE06": 0.679}, {"member": "ScCu2Si2 (I4/mmm)", "r²SCAN": 1.64, "PBEsol": 1.64, "LAK": 1.62, "HSE06": 1.65}], "agreement": {"margin": 0.05, "all methods": {"on_each_member's_sign": {"agree": 3, "disagree": 0}, "on_each_pair's_order": {"agree": 3, "disagree": 0}}, "PBEsol against r²SCAN": {"on_each_member's_sign": {"agree": 3, "disagree": 0}, "on_each_pair's_order": {"agree": 3, "disagree": 0}, "mean_difference": -0.142, "mean_absolute_difference_as_percent_of_the_mean_size": 9.2, "mean_absolute_difference_in_changes_between_members_as_percent_of_their_mean_size": 23.7}, "LAK against r²SCAN": {"on_each_member's_sign": {"agree": 3, "disagree": 0}, "on_each_pair's_order": {"agree": 3, "disagree": 0}, "mean_difference": -0.0423, "mean_absolute_difference_as_percent_of_the_mean_size": 2.7, "mean_absolute_difference_in_changes_between_members_as_percent_of_their_mean_size": 2.3}, "HSE06 against r²SCAN": {"on_each_member's_sign": {"agree": 3, "disagree": 0}, "on_each_pair's_order": {"agree": 3, "disagree": 0}, "mean_difference": 0.013, "mean_absolute_difference_as_percent_of_the_mean_size": 1.3, "mean_absolute_difference_in_changes_between_members_as_percent_of_their_mean_size": 2.8}}}, {"quantity": "the mean weak-field Hall coefficient at 295 K, for equal relaxation times, in 1e-10 m³/C", "methods_and_checks": ["Plane-wave PAW DFT, on perfect crystals at zero pressure, some of which may really be disordered, or stable only at another pressure or temperature. The main method is r²SCAN. Every method takes the main one's 0 K lattice. The transport is semiclassical, and the scattering isn't calculated: all states are assumed to have equal times. The mean is a third of the Hall tensor's trace, and is negative for electrons. Our Hall coefficients missed their lab check, which was fixed beforehand for equal paths. In 15 nonmagnetic compounds at room temperature, two of them silicides and none an aluminide, the main method's differed from the measured ones by a median 59%, with one sign wrong, and 5 of 14 elements' signs were wrong too. For equal times the compounds' differed by 57%, with no sign wrong. With the phonons' own scattering they differed by 39%, with no sign wrong, in the 14 that gave a value. Most of the measurements are of films or were read off figures, and three doubtful ones were left out. Other studies of three of our worst misses, which we looked for only afterwards, differ from those used by up to tenfold and lie nearer to ours, so these figures may overstate our errors up to twofold."], "members": [{"member": "ScCo2Si2 (I4/mmm)", "note": "In HSE06 the program warned of a possible lower state, with a gap or unpaired spins, though true metals can get that warning too. None was searched for. For a field along at least one axis, the Hall coefficient's sign depends on the scattering.", "r²SCAN": 4.74, "PBEsol": 5.1, "LAK": 4.13, "HSE06": 3.54}, {"member": "ScNi2Si2 (I4/mmm)", "r²SCAN": 0.506, "PBEsol": 0.547, "LAK": 0.497, "HSE06": 0.514}, {"member": "ScCu2Si2 (I4/mmm)", "r²SCAN": 1.62, "PBEsol": 1.86, "LAK": 1.66, "HSE06": 1.38}], "agreement": {"margin": 0.05, "all methods": {"on_each_member's_sign": {"agree": 3, "disagree": 0}, "on_each_pair's_order": {"agree": 3, "disagree": 0}}, "PBEsol against r²SCAN": {"on_each_member's_sign": {"agree": 3, "disagree": 0}, "on_each_pair's_order": {"agree": 3, "disagree": 0}, "mean_difference": 0.214, "mean_absolute_difference_as_percent_of_the_mean_size": 9.3, "mean_absolute_difference_in_changes_between_members_as_percent_of_their_mean_size": 7.5}, "LAK against r²SCAN": {"on_each_member's_sign": {"agree": 3, "disagree": 0}, "on_each_pair's_order": {"agree": 3, "disagree": 0}, "mean_difference": -0.193, "mean_absolute_difference_as_percent_of_the_mean_size": 9.6, "mean_absolute_difference_in_changes_between_members_as_percent_of_their_mean_size": 15.4}, "HSE06 against r²SCAN": {"on_each_member's_sign": {"agree": 3, "disagree": 0}, "on_each_pair's_order": {"agree": 3, "disagree": 0}, "mean_difference": -0.477, "mean_absolute_difference_as_percent_of_the_mean_size": 21.1, "mean_absolute_difference_in_changes_between_members_as_percent_of_their_mean_size": 28.5}}}, {"quantity": "the mean weak-field Hall coefficient at 295 K, for the phonons' own scattering, in 1e-10 m³/C", "methods_and_checks": ["Plane-wave PAW DFT, on perfect crystals at zero pressure, some of which may really be disordered, or stable only at another pressure or temperature. The main method is r²SCAN. The linearised Boltzmann equation was solved at 295 K, at each functional's own 0 K lattice and without spin–orbit coupling, with harmonic phonons and their couplings from density-functional perturbation theory. It leaves out thermal expansion, anharmonicity, defects and all other scattering. The mean is a third of the Hall tensor's trace, and is negative for electrons. Our Hall coefficients missed their lab check, which was fixed beforehand for equal paths. In 15 nonmagnetic compounds at room temperature, two of them silicides and none an aluminide, the main method's differed from the measured ones by a median 59%, with one sign wrong, and 5 of 14 elements' signs were wrong too. For equal times the compounds' differed by 57%, with no sign wrong. With the phonons' own scattering they differed by 39%, with no sign wrong, in the 14 that gave a value. Most of the measurements are of films or were read off figures, and three doubtful ones were left out. Other studies of three of our worst misses, which we looked for only afterwards, differ from those used by up to tenfold and lie nearer to ours, so these figures may overstate our errors up to twofold."], "members": [{"member": "ScCo2Si2 (I4/mmm)", "note": "In HSE06 the program warned of a possible lower state, with a gap or unpaired spins, though true metals can get that warning too. None was searched for.", "r²SCAN": 4.13}, {"member": "ScNi2Si2 (I4/mmm)", "r²SCAN": 0.405}, {"member": "ScCu2Si2 (I4/mmm)", "r²SCAN": 1.68}]}, {"quantity": "the transverse magnetoresistance at 295 K, in 10 T and for a path of 10 nm, in %", "methods_and_checks": ["Plane-wave PAW DFT, on perfect crystals at zero pressure, some of which may really be disordered, or stable only at another pressure or temperature. The main method is r²SCAN. Every method takes the main one's 0 K lattice. The transport is semiclassical, and the scattering isn't calculated: all states are assumed to have equal paths. It's a mean over three axes at right angles, and has no lab check."], "members": [{"member": "ScCo2Si2 (I4/mmm)", "note": "In HSE06 the program warned of a possible lower state, with a gap or unpaired spins, though true metals can get that warning too. None was searched for.", "r²SCAN": 0.36, "PBEsol": 0.54, "LAK": 0.3, "HSE06": 0.25}, {"member": "ScNi2Si2 (I4/mmm)", "r²SCAN": 0.74, "PBEsol": 0.73, "LAK": 0.79, "HSE06": 0.71}, {"member": "ScCu2Si2 (I4/mmm)", "r²SCAN": 0.42, "PBEsol": 0.61, "LAK": 0.4, "HSE06": 0.36}], "agreement": {"margin": 0.01, "all methods": {"on_each_member's_sign": {"agree": 3, "disagree": 0}, "on_each_pair's_order": {"agree": 3, "disagree": 0}}, "PBEsol against r²SCAN": {"on_each_member's_sign": {"agree": 3, "disagree": 0}, "on_each_pair's_order": {"agree": 3, "disagree": 0}, "mean_difference": 0.12, "mean_absolute_difference_as_percent_of_the_mean_size": 25.0, "mean_absolute_difference_in_changes_between_members_as_percent_of_their_mean_size": 52.6}, "LAK against r²SCAN": {"on_each_member's_sign": {"agree": 3, "disagree": 0}, "on_each_pair's_order": {"agree": 3, "disagree": 0}, "mean_difference": -0.01, "mean_absolute_difference_as_percent_of_the_mean_size": 8.6, "mean_absolute_difference_in_changes_between_members_as_percent_of_their_mean_size": 28.9}, "HSE06 against r²SCAN": {"on_each_member's_sign": {"agree": 3, "disagree": 0}, "on_each_pair's_order": {"agree": 3, "disagree": 0}, "mean_difference": -0.0667, "mean_absolute_difference_as_percent_of_the_mean_size": 13.2, "mean_absolute_difference_in_changes_between_members_as_percent_of_their_mean_size": 21.1}}}]}